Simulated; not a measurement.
{"formula": "Mg2(BO3)F", "space_group": "Pnma", "property": "phonon spectrum", "method": {"name": "harmonic phonons by finite displacements in r²SCAN", "program": "The DFT code for the forces and phonopy 4.13 for the interpolation, with our own scripts for the force constants and sums", "known_error": "In our tests of r²SCAN on insulators without moments, the highest optical frequency at Γ, without any longitudinal shift, was typically 1.3% from the measured one (91 crystals) and the entropy at 298 K 1.2% (62), with nine in ten within about 6 and 4%, but one soft polar mode was 30% too low."}, "notes": ["The force constants are from frozen waves at 12 distinct wavevectors, on a superlattice that is at least 12 Å across.", "The LO–TO splitting is from Born charges and ε∞ found by perturbation theory with r²SCAN.", "The optical frequencies at Γ are without the shift of the longitudinal modes.", "The sums over the modes are given whether or not the crystal survives to each temperature, and leave out anharmonicity and thermal expansion.", "An instability between the calculated wavevectors could be missed, as could a weak one to a uniform strain.", "The Debye temperature is that of a Debye spectrum with the same mean frequency, and can lie far from the usual one, which rests on the sound waves.", "The dispersion's lines are in the reciprocal axes of the conventional cell, and run from Γ up to the wave that doubles the primitive cell. A point with * is interpolated, which is least sure for the lowest branches, and can make a real mode imaginary. At ζ = 0 the longitudinal modes have their shift for that direction.", "Wavevectors q are in the reciprocal axes of the conventional cell.", "The remaining notes are on the crystal's structure and ground state.", "The gap in r²SCAN is typically 20 to 30% too narrow, by our tests."], "values": {"has_imaginary_modes": false, "highest_frequency_cm-1": 1466, "optical_frequencies_at_gamma_cm-1": [100, 111, 119, 136, 136, 151, 161, 165, 171, 186, 189, 202, 203, 208, 208, 234, 242, 244, 255, 259, 262, 268, 274, 275, 276, 301, 304, 306, 306, 308, 309, 312, 333, 346, 357, 357, 358, 369, 382, 382, 389, 389, 398, 406, 406, 413, 418, 419, 423, 424, 424, 426, 428, 454, 468, 495, 497, 617, 630, 633, 648, 657, 661, 663, 666, 733, 734, 734, 734, 971, 973, 974, 981, 1222, 1226, 1295, 1336, 1370, 1390, 1416, 1433], "highest_longitudinal_frequency_at_gamma_cm-1": 1466, "frequencies_at_zone_boundary_cm-1": {"q = (0, 0, 1/2)": [60, 60, 89, 89, 114, 114, 131, 131, 164, 164, 191, 191, 198, 198, 198, 198, 215, 215, 228, 228, 237, 237, 251, 251, 275, 275, 282, 282, 306, 306, 306, 306, 315, 315, 332, 332, 346, 346, 356, 356, 370, 370, 382, 382, 389, 389, 410, 410, 416, 416, 423, 423, 427, 427, 459, 459, 469, 469, 527, 527, 624, 624, 637, 637, 659, 659, 666, 666, 733, 733, 734, 734, 971, 971, 978, 978, 1258, 1258, 1351, 1351, 1373, 1373, 1428, 1428], "q = (1/2, 0, 0)": [66, 66, 87, 87, 105, 105, 136, 136, 164, 164, 173, 173, 180, 180, 193, 193, 215, 215, 239, 239, 242, 242, 246, 246, 276, 276, 280, 280, 293, 293, 300, 300, 306, 306, 316, 316, 361, 361, 377, 377, 383, 383, 388, 388, 388, 388, 403, 403, 424, 424, 427, 427, 427, 427, 445, 445, 461, 461, 536, 536, 622, 622, 636, 636, 658, 658, 675, 675, 733, 733, 734, 734, 972, 972, 979, 979, 1224, 1224, 1323, 1323, 1401, 1401, 1454, 1454], "q = (1/2, 0, 1/2)": [76, 76, 94, 94, 124, 124, 131, 131, 177, 177, 189, 189, 194, 194, 196, 196, 211, 211, 237, 237, 238, 238, 248, 248, 272, 272, 275, 275, 276, 276, 305, 305, 306, 306, 314, 314, 357, 357, 358, 358, 383, 383, 388, 388, 393, 393, 417, 417, 421, 421, 424, 424, 427, 427, 445, 445, 497, 497, 501, 501, 625, 625, 646, 646, 656, 656, 668, 668, 733, 733, 734, 734, 971, 971, 978, 978, 1259, 1259, 1302, 1302, 1399, 1399, 1445, 1445], "q = (0, 1/2, 0)": [147, 147, 156, 156, 200, 200, 203, 203, 217, 217, 237, 237, 244, 244, 256, 256, 256, 256, 263, 263, 275, 275, 277, 277, 295, 295, 312, 312, 317, 317, 336, 336, 336, 336, 361, 361, 374, 374, 380, 380, 389, 389, 405, 405, 409, 409, 424, 424, 443, 443, 444, 444, 459, 459, 466, 466, 466, 466, 477, 477, 608, 608, 615, 615, 636, 636, 637, 637, 804, 804, 807, 807, 951, 951, 966, 966, 1222, 1222, 1227, 1227, 1317, 1317, 1336, 1336], "q = (1/2, 1/2, 0)": [154, 154, 154, 154, 201, 201, 201, 201, 228, 228, 228, 228, 241, 241, 241, 241, 269, 269, 269, 269, 276, 276, 276, 276, 300, 300, 300, 300, 336, 336, 336, 336, 342, 342, 342, 342, 373, 373, 373, 373, 395, 395, 395, 395, 426, 426, 426, 426, 439, 439, 439, 439, 459, 459, 459, 459, 473, 473, 473, 473, 610, 610, 610, 610, 638, 638, 638, 638, 805, 805, 805, 805, 959, 959, 959, 959, 1225, 1225, 1225, 1225, 1327, 1327, 1327, 1327], "q = (0, 1/2, 1/2)": [161, 161, 176, 176, 202, 202, 208, 208, 224, 224, 225, 225, 235, 235, 237, 237, 251, 251, 264, 264, 286, 286, 286, 286, 294, 294, 305, 305, 312, 312, 327, 327, 347, 347, 360, 360, 378, 378, 386, 386, 388, 388, 403, 403, 406, 406, 413, 413, 437, 437, 442, 442, 451, 451, 471, 471, 472, 472, 490, 490, 608, 608, 615, 615, 636, 636, 637, 637, 804, 804, 807, 807, 951, 951, 966, 966, 1222, 1222, 1227, 1227, 1317, 1317, 1336, 1336], "q = (1/2, 1/2, 1/2)": [169, 169, 169, 169, 209, 209, 209, 209, 220, 220, 220, 220, 243, 243, 243, 243, 252, 252, 252, 252, 286, 286, 286, 286, 299, 299, 299, 299, 326, 326, 326, 326, 350, 350, 350, 350, 376, 376, 376, 376, 399, 399, 399, 399, 415, 415, 415, 415, 441, 441, 441, 441, 454, 454, 454, 454, 483, 483, 483, 483, 610, 610, 610, 610, 637, 637, 637, 637, 805, 805, 805, 805, 959, 959, 959, 959, 1225, 1225, 1225, 1225, 1327, 1327, 1327, 1327]}, "dispersion_cm-1": {"(ζ, 0, 0)": {"ζ = 0": [0, 0, 0, 100, 111, 119, 136, 136, 151, 161, 165, 174, 186, 189, 202, 203, 208, 208, 234, 242, 245, 255, 259, 262, 268, 274, 275, 276, 301, 304, 306, 307, 308, 309, 312, 333, 346, 357, 357, 369, 378, 382, 382, 389, 389, 398, 406, 411, 413, 418, 423, 424, 424, 426, 428, 454, 468, 495, 497, 559, 618, 630, 633, 648, 657, 662, 663, 666, 733, 734, 734, 734, 973, 974, 974, 981, 1222, 1226, 1336, 1339, 1370, 1416, 1433, 1466], "ζ = 1/4*": [33, 46, 84, 96, 102, 109, 126, 141, 142, 154, 168, 184, 185, 188, 199, 203, 211, 222, 237, 242, 242, 244, 253, 254, 267, 275, 276, 277, 290, 298, 299, 305, 307, 308, 312, 341, 351, 357, 367, 375, 376, 382, 383, 389, 389, 397, 402, 414, 420, 423, 424, 424, 426, 427, 428, 443, 469, 481, 513, 553, 619, 626, 637, 640, 657, 660, 671, 671, 733, 734, 734, 734, 972, 973, 976, 981, 1223, 1225, 1329, 1330, 1383, 1412, 1441, 1463], "ζ = 1/2": [66, 66, 87, 87, 105, 105, 136, 136, 164, 164, 173, 173, 180, 180, 193, 193, 215, 215, 239, 239, 242, 242, 246, 246, 276, 276, 280, 280, 293, 293, 300, 300, 306, 306, 316, 316, 361, 361, 377, 377, 383, 383, 388, 388, 388, 388, 403, 403, 424, 424, 427, 427, 427, 427, 445, 445, 461, 461, 536, 536, 622, 622, 636, 636, 658, 658, 675, 675, 733, 733, 734, 734, 972, 972, 979, 979, 1224, 1224, 1323, 1323, 1401, 1401, 1454, 1454]}, "(0, ζ, 0)": {"ζ = 0": [0, 0, 0, 100, 111, 119, 136, 136, 151, 161, 165, 171, 186, 190, 202, 203, 208, 208, 237, 242, 245, 255, 259, 261, 268, 274, 276, 291, 301, 304, 306, 306, 308, 309, 312, 333, 346, 357, 357, 358, 369, 382, 389, 389, 398, 406, 406, 410, 413, 418, 419, 424, 424, 426, 428, 454, 468, 495, 497, 515, 617, 630, 633, 648, 657, 661, 663, 666, 733, 734, 734, 808, 971, 973, 974, 981, 1222, 1226, 1295, 1336, 1370, 1390, 1416, 1433], "ζ = 1/4": [99, 112, 139, 143, 162, 175, 181, 195, 196, 206, 215, 217, 220, 223, 227, 230, 244, 261, 269, 273, 274, 280, 280, 286, 292, 294, 295, 308, 309, 316, 324, 327, 332, 333, 334, 339, 348, 353, 353, 360, 363, 370, 377, 394, 396, 399, 399, 399, 408, 415, 417, 429, 431, 446, 464, 470, 470, 479, 482, 521, 613, 623, 624, 628, 643, 646, 647, 654, 776, 777, 777, 807, 959, 964, 966, 976, 1214, 1217, 1268, 1286, 1342, 1343, 1366, 1379], "ζ = 1/2": [147, 147, 156, 156, 200, 200, 203, 203, 217, 217, 237, 237, 244, 244, 256, 256, 256, 256, 263, 263, 275, 275, 277, 277, 295, 295, 312, 312, 317, 317, 336, 336, 336, 336, 361, 361, 374, 374, 380, 380, 389, 389, 405, 405, 409, 409, 424, 424, 443, 443, 444, 444, 459, 459, 466, 466, 466, 466, 477, 477, 608, 608, 615, 615, 636, 636, 637, 637, 804, 804, 807, 807, 951, 951, 966, 966, 1222, 1222, 1227, 1227, 1317, 1317, 1336, 1336]}, "(0, 0, ζ)": {"ζ = 0": [0, 0, 0, 100, 111, 119, 136, 136, 151, 161, 169, 171, 186, 189, 202, 203, 208, 221, 234, 242, 245, 255, 261, 268, 274, 275, 276, 288, 301, 304, 306, 306, 308, 312, 321, 333, 346, 357, 358, 359, 370, 382, 382, 389, 389, 406, 406, 413, 418, 419, 423, 424, 424, 426, 428, 454, 468, 485, 495, 544, 617, 630, 634, 648, 657, 661, 664, 666, 733, 734, 734, 734, 971, 973, 974, 981, 1222, 1295, 1336, 1355, 1370, 1390, 1416, 1435], "ζ = 1/4*": [30, 45, 80, 86, 110, 118, 129, 144, 148, 169, 172, 178, 183, 194, 201, 208, 210, 225, 235, 238, 240, 247, 254, 263, 269, 275, 276, 294, 301, 305, 306, 307, 307, 312, 321, 338, 344, 354, 357, 360, 369, 382, 382, 382, 389, 389, 409, 412, 418, 419, 423, 424, 427, 428, 440, 458, 466, 481, 507, 539, 619, 631, 633, 643, 658, 660, 665, 666, 733, 734, 734, 734, 971, 972, 975, 981, 1234, 1283, 1342, 1355, 1369, 1383, 1421, 1433], "ζ = 1/2": [60, 60, 89, 89, 114, 114, 131, 131, 164, 164, 191, 191, 198, 198, 198, 198, 215, 215, 228, 228, 237, 237, 251, 251, 275, 275, 282, 282, 306, 306, 306, 306, 315, 315, 332, 332, 346, 346, 356, 356, 370, 370, 382, 382, 389, 389, 410, 410, 416, 416, 423, 423, 427, 427, 459, 459, 469, 469, 527, 527, 624, 624, 637, 637, 659, 659, 666, 666, 733, 733, 734, 734, 971, 971, 978, 978, 1258, 1258, 1351, 1351, 1373, 1373, 1428, 1428]}}, "density_of_states": {"bin_width_cm-1": 100, "percent_of_modes": [1, 11, 21, 22, 16, 1, 10, 3, 1, 5, 0, 0, 4, 5, 1]}, "mean_frequency_cm-1": 492, "mean_frequency_by_element_cm-1": {"Mg": 328, "B": 921, "O": 518, "F": 311}, "debye_temperature_of_the_mean_frequency_K": 943, "widest_gap_cm-1": 231, "branch_groups": [{"branches": 60, "range_cm-1": [0, 559], "kinetic_energy_percent": {"Mg": 39, "O": 37, "F": 20}}, {"branches": 8, "range_cm-1": [608, 675], "kinetic_energy_percent": {"O": 86}}, {"branches": 4, "range_cm-1": [733, 808], "kinetic_energy_percent": {"B": 72, "O": 26}}, {"branches": 4, "range_cm-1": [951, 981], "kinetic_energy_percent": {"O": 97}}, {"branches": 8, "range_cm-1": [1212, 1466], "kinetic_energy_percent": {"B": 72, "O": 28}}], "zero_point_energy_meV_per_atom": 91.4, "vibrational_free_energy_meV_per_atom": {"50 K": 91, "100 K": 91, "200 K": 85, "298 K": 74, "600 K": 7, "1000 K": -133}, "vibrational_entropy_J_per_K_mol_atoms": {"50 K": 0.3, "100 K": 2.2, "200 K": 8.3, "298 K": 14.1, "600 K": 27.7, "1000 K": 39.3}, "isochoric_heat_capacity_J_per_K_mol_atoms": {"50 K": 1.0, "100 K": 5.1, "200 K": 12.5, "298 K": 16.6, "600 K": 21.7, "1000 K": 23.6}, "isochoric_specific_heat_at_298_K_J_per_g_K": 0.919, "mean_on_site_force_constant_N_per_m": {"Mg": 177, "B": 646, "O": 347, "F": 117}, "rms_displacement_along_one_axis_at_298_K_Å": {"Mg": 0.075, "B": 0.068, "O": 0.079, "F": 0.081}, "rms_displacement_along_one_axis_at_0_K_Å": {"Mg": 0.05, "B": 0.05, "O": 0.055, "F": 0.056}, "rms_displacement_by_axis_at_298_K_Å": {"Mg": {"a": 0.07, "b": 0.073, "c": 0.082}, "B": {"a": 0.066, "b": 0.071, "c": 0.066}, "O": {"a": 0.072, "b": 0.086, "c": 0.079}, "F": {"a": 0.08, "b": 0.086, "c": 0.077}}}, "structure": {"cell": {"a": 9.328, "b": 3.091, "c": 9.41}, "sites": [["Mg", "4c", 0.1017, 0.25, 0.1813], ["Mg", "4c", 0.1345, 0.25, 0.57], ["B", "4c", 0.173, 0.25, 0.87], ["O", "4c", 0.0285, 0.25, 0.8571], ["O", "4c", 0.2387, 0.25, 0.0025], ["O", "4c", 0.2569, 0.25, 0.7483], ["F", "4c", 0.0081, 0.25, 0.39]], "relaxed_in": "r²SCAN", "starting_structure": "a measured one from the Crystallography Open Database"}, "ground_state": {"method": "r²SCAN", "program": "dft", "energy_above_hull_meV_per_atom": 4, "magnetic_order": "none"}, "notes_on_the_results": {"notes": ["The zone's boundary is listed only where a wave doubles the cell. The softest mode there has 40% of its kinetic energy on Mg, 40% on O and 13% on F, and moves the atoms mostly along b."]}, "run_times": {"this_property": ["r²SCAN single point, 29 runs (28 atoms, 32 k-points): 17 to 59 s each on 4 vCPUs (AMD EPYC), summing to 17 min.", "r²SCAN single point, 130 runs: from 13 s (56 atoms, 16 k-points) to 38 s (112 atoms, 8 k-points) on 16 vCPUs, summing to 48 min.", "r²SCAN DFPT permittivity and Born charges with their ground state (28 atoms, 32 k-points, further k-points of its own for the field's response): 15 s on 16 vCPUs (AMD EPYC).", "phonopy, phonon spectrum and thermal properties from given force constants (28 atoms): 5 s on 4 vCPUs (AMD EPYC).", "phonopy, phonon density of states from given force constants (28 atoms): 3 s on 4 vCPUs (AMD EPYC).", "phonopy, phonon dispersion from given force constants (28 atoms): 2 s on 4 vCPUs (AMD EPYC).", "Together these used 14 vCPU-hours."]}}